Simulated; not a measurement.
{"formula": "BaSr5Mg4", "space_group": "P4/mmm", "property": "magnetic moments under pressure", "method": {"name": "r²SCAN, from cells of slightly less and more volume with the shape and atoms relaxed, at 0 K", "program": "dft", "known_error": "In our tests of r²SCAN on three strongly magnetic metals, the net moment's fall with pressure was within 12% of the measured one in two of them, but three times too small in YFe₂, and in 29 crystals whose d ln m/d ln V was 1 or more, another meta-GGA found no magnetic order in half, and typically differed by a factor of two in the rest."}, "caution": "The crystal's structure or ground state is in some doubt; see the notes after the results.", "structure": {"cell": {"a": 4.218, "c": 23.566}, "sites": [["Ba", "1a", 0, 0, 0], ["Sr", "1d", 0.5, 0.5, 0.5], ["Sr", "2h", 0.5, 0.5, 0.1459], ["Sr", "2h", 0.5, 0.5, 0.323], ["Mg", "2g", 0, 0, 0.2352], ["Mg", "2g", 0, 0, 0.412]], "relaxed_in": "r²SCAN", "starting_structure": "a calculated one from the Alexandria database"}, "values": {"log_moment_slope_with_log_volume": 1.65, "hydrostatic_bulk_modulus_GPa": 16.3}, "ground_state": {"method": "r²SCAN", "program": "dft", "energy_above_hull_meV_per_atom": 40, "magnetic_order": "ferrimagnetic", "kind_of_order_is_decided_in_this_method": false}, "notes_on_the_results": {"notes": ["With 2% less and more volume (steps of 0.02 in ln V), and the shape and atoms relaxed, in the same magnetic order, the pressure changes by +0.34 and −0.32 GPa, which is a bulk modulus of 16.3 GPa. Each 1% of volume changes a by 0.33% and c by 0.33%.", "The integral of the spin density's size, which is 0.17 μB per atom, changes by −3.81% when squeezed and by +2.77% when stretched, so d ln m/d ln V is 1.65. The net moment changes by +0.023 and −0.012 μB per formula unit.", "The remaining notes are on the crystal's structure and ground state.", "The magnetic order is undecided, since a rougher run with opposed spins, which are slight within the atomic spheres, ended near or below parallel spins and wasn't followed up. DFT often gives a metal weak moments that the real one lacks, so this one's may not be real."]}, "run_times": {"this_property": ["r²SCAN relaxation in a fixed cell, 7 runs (10 atoms, 288 k-points, spin-polarised): from 26 s (1 step) to 67 s (3 steps) on 16 vCPUs (AMD EPYC), summing to 5.0 min."]}}